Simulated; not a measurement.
{"subject": "Diffusion of one Mo adatom on Au(111) under 3% of biaxial compression", "series": ["Adatoms on Au(111) under 3% of biaxial compression, in which the adatom changes", "Mo adatoms on Au(111), under strain, in which the biaxial strain changes"], "substrate": "The cell has Au₆₄ and one adatom, in 11.25 × 11.25 Å at 60°, and is 22.6 Å high. It was cut from the fcc crystal (a = 4.101 Å in r²SCAN+rVV10), with close-packed rows along x, and its lowest 32 atoms are held. The clean slab was relaxed in each semilocal method, also from one random shake, which found nothing lower by over 0.02 eV. No other reconstruction was tried, whatever the real face does.", "method": {"r²SCAN+rVV10": "Plane-wave PAW in the DFT code, with a cutoff of 450 eV (the middle of a smooth one), 3 × 3 k-points centred on Γ, Gaussian smearing of 0.15 eV extrapolated to zero, and a dipole correction. Spin is collinear, with a free moment. Each site and saddle is converged to 0.03 eV/Å on DFT's own forces, and each saddle's DFT curvature along its path is negative or nearly zero, unless a doubt says otherwise. Forces had an SCF tolerance of 1e-6 eV an atom, which is looser than the default. Each energy had the default, and the program's search for lower electronic states.", "PBEsol": "Converged in the same way at its own lattice constant (-0.4%), with a cutoff of 420 eV. Its points began at r²SCAN+rVV10's, and it had no search of its own for other sites or paths.", "RPBE": "Converged in the same way at its own lattice constant (+2.4%), with a cutoff of 420 eV. Its points began at r²SCAN+rVV10's, and it had no search of its own for other sites or paths.", "search": "The learned potential PET-MAD-S v1.6.0 and then PET-OMat-S v1.0.0, corrected to this case's 20 r²SCAN+rVV10 points, proposed the structures. From 6 unlike places it found 2 sites and traced 1 path between sites, and 4 exchanges with one surface atom, of which DFT followed the lowest if it came within about 0.6 eV of the hops. Every energy here is DFT's, but which sites a saddle joins, and the stability of each point in other directions, rest on that corrected potential. An exchange that DFT didn't follow can still end far below the adatom's lowest site.", "left_out": "The energies have no zero-point or thermal part, and no spin–orbit coupling. The cell is neutral, and the surface has no defects but those named."}, "known_errors": ["No measurement on a strained, capped, alloyed or partly covered metal was compared. Against 87 measured barriers on flat faces, mostly of metals, r²SCAN+rVV10's median error is 26% (0.08 eV), more often too high than too low, which misses our mark of 20%. Between cases that share an adatom or a substrate and differ by over 0.1 eV, it has the right order in 169 of 186 pairs, with a mean error of 47% of the mean difference. The measurements have errors too, and those of different laboratories sometimes differ severalfold. On the 67 that all three have, the median errors are 25% in r²SCAN+rVV10, 26% in PBEsol and 19% in RPBE.", "Against 26 measured adsorption energies of metal atoms, nearly all on metals, r²SCAN+rVV10's median error is 26% (0.53 eV; always guessing the measured median gives 15%), and it binds too strongly in 21. That misses our mark of 10%.", "A harder search from other starts, begun on another potential, was made for 24 random cases of this sort. It changed none of 31 barriers by over 0.03 eV, and 2 more had a value in only one of the searches. Rearranged structures are only met by chance, and it met one over 0.1 eV below the usual search's lowest in 1 of those cases. In one its lowest site was 1.6 eV (20%) higher.", "In 15 random cases on flat metals, two more layers with a finer k-mesh and more vacuum changed barriers by a mean of 0.01 eV (2% of their mean size) and at most 0.03 eV, and adsorption energies by a mean of 0.04 eV (1% or less of their mean size) and at most 0.14 eV. In 1 case the larger cell gave no barrier. In one more the two cells' lowest sites were unlike structures, 2.8 eV apart.", "In 11 random cases on flat metals, a wider cell changed barriers by a mean of 0.01 eV (3% of their mean size) and at most 0.07 eV, and adsorption energies by a mean of 0.04 eV (1% of their mean size) and at most 0.11 eV. In one more the two cells' lowest sites were unlike structures, 1.1 eV apart."], "meanings": "An adsorption energy is from the clean slab and the free atom, and is negative where the atom binds. A barrier for hopping is the highest saddle on the lowest route that was found from the adatom's lowest site to a copy of it, less that site's energy. A structure counts as rearranged, and not as a site, if an atom of the slab has left its place, or if the adatom lies over 2 Å below where it would touch the slab from above (by covalent radii).", "doubts": ["Some of these results are doubtful; see the notes after them."], "energies_eV": {"barrier for hopping, in the easiest direction": {"r²SCAN+rVV10": 0.028, "PBEsol": 0.048, "RPBE": 0.023}, "adsorption energy": {"r²SCAN+rVV10": -2.576, "PBEsol": -2.852, "RPBE": -2.071}}, "not_found": ["The adsorption energy in the rearranged structure isn't given in r²SCAN+rVV10, as a structure that it uses has a whole endless row of the surface slid along, which only so small a cell allows."], "agreement_between_methods": ["The barrier for hopping spans 0.025 eV among these 3 methods, or 76% of their mean size.", "The adsorption energy spans 0.781 eV among these 3 methods, or 31% of their mean size.", "They agree on the sign of each energy that more than one of them gives."], "rates_per_second": {"about": "At 25, 100, 250 and 400 °C, for crossing one copy of that saddle from the site that its barrier counts from, by transition-state theory with no tunnelling or recrossing. Every method takes r²SCAN+rVV10's prefactors, which treat the adatom alone, on a held slab, as a quantum harmonic oscillator. The prefactors haven't been checked against measurements, and an error of 0.1 eV in a barrier changes a rate 49-fold at 25 °C and 5.6-fold at 400 °C.", "hopping, in the easiest direction": {"prefactor": "1.8e12, 1.8e12, 1.8e12, 1.8e12 (from vibrations of 2.0, 2.1 and 4.2 THz at the site, and 2.4 and 4.2 THz across the saddle)", "note": "The barrier is under 3 kT from 25 °C in r²SCAN+rVV10, PBEsol and RPBE. The motion is then no longer by separate hops, and the rate is only a scale.", "r²SCAN+rVV10": "6.0e11, 7.4e11, 9.5e11, 1.1e12", "PBEsol": "2.7e11, 4.0e11, 6.1e11, 7.7e11", "RPBE": "7.2e11, 8.7e11, 1.1e12, 1.2e12", "fastest_over_slowest": "2.6, 2.2, 1.7, 1.5"}}, "routes_in_r²SCAN+rVV10": {"barrier for hopping, in the easiest direction": "Routes of this height span the whole plane. On the corrected potential one of them has 2 moves, of 1.6 and 1.6 Å, and advances by (1.4, -2.4) Å."}, "sites_and_saddles_in_r²SCAN+rVV10": {"lowest site": {"place": "an fcc hollow (above no atom of the second layer)", "nearest_neighbours_A": "3 Au at 2.74", "height_over_the_clean_slab's_outermost_atom_A": 2.13, "most_displaced_atom_of_the_slab": "Au, by 0.07 Å", "adatom's_Bader_charge_e": 0.7, "adatom's_Hirshfeld_moment_muB": 4.22, "cell's_moment_muB": 3.62, "change_in_the_work_function_eV": -0.89, "atoms_around_the_adatom_A": "Mo 0.00 0.00 0.00; Au 0.00 1.68 -2.16; Au 1.45 -0.84 -2.16; Au -1.46 -0.84 -2.16; Au 2.82 1.62 -2.07; Au -2.82 1.62 -2.07; Au 0.00 -3.26 -2.07"}, "saddle of the hop": {"energy_over_the_lowest_site_eV": 0.028, "place": "0.4 Å from an hcp hollow (above an atom of the second layer)", "nearest_neighbours_A": "2 Au at 2.71, 1 Au at 2.83", "height_over_the_clean_slab's_outermost_atom_A": 2.13, "most_displaced_atom_of_the_slab": "Au, by 0.15 Å", "adatom's_Bader_charge_e": 0.71, "adatom's_Hirshfeld_moment_muB": 4.24, "cell's_moment_muB": 3.68, "change_in_the_work_function_eV": -0.88, "adatom's_rough_share_of_the_motion_along_the_path": 0.69, "atoms_around_the_adatom_A": "Mo 0.00 0.00 0.00; Au -1.14 1.05 -2.22; Au 0.34 -1.52 -2.22; Au 1.73 1.00 -2.01; Au -2.47 -1.43 -1.98; Au 0.32 3.45 -2.07; Au 3.15 -1.45 -2.07"}, "rearranged structure": {"energy_over_the_lowest_site_eV": -1.1, "nearest_neighbours_A": "1 Au at 2.76, 1 Au at 2.77, 1 Au at 2.78, 1 Au at 2.79, 1 Au at 2.80, 1 Au at 2.81, 1 Au at 2.86, 2 Au at 2.87", "height_over_the_clean_slab's_outermost_atom_A": -0.15, "most_displaced_atom_of_the_slab": "Au, by 2.68 Å, with its neighbours 1 Au at 2.68, 1 Au at 2.70, 1 Au at 2.74 Å", "adatom's_Bader_charge_e": 1.06, "adatom's_Hirshfeld_moment_muB": 2.4, "cell's_moment_muB": 2.01, "change_in_the_work_function_eV": -0.25, "atoms_around_the_adatom_A": "Mo 0.00 0.00 0.00; Au -1.38 2.39 0.22; Au 1.38 -2.38 0.28; Au 1.39 2.39 0.25; Au -2.78 -0.01 0.25; Au 2.79 -0.01 0.23; Au -1.42 -2.41 0.21; Au -1.39 0.77 -2.37; Au 1.42 0.78 -2.37; Au 0.02 -1.66 -2.34; Au 0.02 3.22 -2.37; Au 2.83 -1.66 -2.34; Au -2.81 -1.66 -2.37"}}, "clean_surface": {"work_function_eV": {"r²SCAN+rVV10": 5.29, "PBEsol": 5.27, "RPBE": 5.06}, "top_layer's_d_band_centre_from_the_Fermi_level_eV": {"r²SCAN+rVV10": {"Au": -3.7}}}, "free_atom": {"moment_muB": {"r²SCAN+rVV10": 6.0, "PBEsol": 6.0, "RPBE": 6.0}}, "notes_on_the_results": {"doubts": ["The search met a structure in which the atom has gone beneath the surface, or displaced or reacted with its atoms, and which is 1.10 eV lower in r²SCAN+rVV10. So any barriers are those of a metastable adatom, and the barrier to that structure, which wasn't calculated, may be lower."]}, "run_times": ["r²SCAN+rVV10 relaxation of a bulk metal in the DFT code (1 atoms): 8 s on 8 vCPUs (AMD EPYC).", "r²SCAN+rVV10 relaxation of a clean slab (64 atoms): 347 s on 16 vCPUs (AMD EPYC).", "search for sites and paths on the learned potential PET-MAD-S v1.6.0 (65 atoms): 326 s on 8 vCPUs (Intel Xeon).", "r²SCAN+rVV10 single points that steer the search in the DFT code, 7 runs (65 atoms): 131 to 288 s each on 16 vCPUs (AMD EPYC, Intel Xeon).", "search for sites and paths on the learned potential PET-OMat-S v1.0.0, corrected to the DFT points so far, 3 runs (65 atoms): 84 to 232 s each on 8 vCPUs (AMD EPYC).", "r²SCAN+rVV10 points that settle a minimum, and its search for lower states, in the DFT code, 3 runs (65 atoms): 349 to 466 s each on 16 vCPUs (AMD EPYC, Intel Xeon).", "r²SCAN+rVV10 points that settle a saddle, and its search for lower states, in the DFT code (65 atoms): 514 s on 16 vCPUs (AMD EPYC).", "r²SCAN+rVV10 single point of a clean slab, with the search for lower states, in the DFT code (64 atoms): 817 s on 16 vCPUs (AMD EPYC 9755).", "r²SCAN+rVV10 states of a free atom in the DFT code (1 atoms): 25 s on 8 vCPUs (AMD EPYC).", "r²SCAN+rVV10 single points for the adatom's vibrations in the DFT code, 2 runs (65 atoms): 655 to 669 s each on 16 vCPUs (AMD EPYC 9755, Intel Xeon 6975P-C).", "PBEsol relaxation of a bulk metal in the DFT code (1 atoms): 7 s on 8 vCPUs (AMD EPYC).", "PBEsol relaxation of a clean slab, 2 runs (64 atoms): 80 to 748 s each on 16 vCPUs (Intel Xeon).", "PBEsol single point of a clean slab, with the search for lower states, in the DFT code (64 atoms): 280 s on 16 vCPUs (AMD EPYC).", "PBEsol states of a free atom in the DFT code (1 atoms): 10 s on 8 vCPUs (AMD EPYC).", "PBEsol points that settle a minimum, and its search for lower states, in the DFT code, 2 runs (65 atoms): 293 to 306 s each on 16 vCPUs (AMD EPYC, Intel Xeon).", "PBEsol points that settle a saddle, and its search for lower states, in the DFT code (65 atoms): 251 s on 16 vCPUs (AMD EPYC).", "RPBE relaxation of a bulk metal in the DFT code (1 atoms): 7 s on 8 vCPUs (AMD EPYC).", "RPBE relaxation of a clean slab, 2 runs (64 atoms): 30 to 313 s each on 16 vCPUs (Intel Xeon).", "RPBE single point of a clean slab, with the search for lower states, in the DFT code (64 atoms): 246 s on 16 vCPUs (Intel Xeon).", "RPBE states of a free atom in the DFT code (1 atoms): 9 s on 8 vCPUs (AMD EPYC).", "RPBE points that settle a minimum, and its search for lower states, in the DFT code, 2 runs (65 atoms): 242 to 267 s each on 16 vCPUs (AMD EPYC).", "RPBE points that settle a saddle, and its search for lower states, in the DFT code (65 atoms): 896 s on 16 vCPUs (Intel Xeon)."]}